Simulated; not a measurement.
{"formula": "TaMoCo4", "space_group": "F-43m", "property": "magnetocrystalline anisotropy and orbital moments", "method": {"name": "r²SCAN with spin–orbit coupling, by second variation with a local stand-in for r²SCAN's exchange–correlation kernel in the spins' response", "program": "dft", "known_error": "We haven't tested its orbital moments against measurements."}, "notes": ["Orbital moments are means over a site's atoms, within atomic spheres, in second variation, and positive where parallel to the atom's spin.", "The finest k-mesh has 512 points, with 54 empty bands and a smearing of 0.1 eV.", "The remaining notes are on the crystal's structure and ground state.", "r²SCAN puts the magnetic metals Cr, Fe and Co too low in energy beside many of their compounds, so one that has been made can seem unstable, most of all where that element is among its competing phases.", "r²SCAN can give a metal moments that are too large, or that the real one lacks, and can choose the wrong order."], "values": {"anisotropy_constant_MJ_per_m3": null, "spin_magnetisation_T": 1.17, "orbital_moments_μB": {"spins along a": {"Ta": 0.002, "Mo": -0.019, "Co": 0.1}}}, "structure": {"cell": {"a": 6.717}, "sites": [["Ta", "4a", 0, 0, 0], ["Mo", "4c", 0.25, 0.25, 0.25], ["Co", "16e", 0.6252, 0.6252, 0.6252]], "relaxed_in": "r²SCAN", "starting_structure": "a calculated one from the Alexandria database"}, "ground_state": {"method": "r²SCAN", "program": "dft", "energy_above_hull_meV_per_atom": 47, "magnetic_order": "ferromagnetic"}, "notes_on_the_results": {"notes": ["Spin–orbit coupling is added to the collinear state by second variation. In r²SCAN the spin moments within atomic spheres are Mo 0.83, Co 1.79 μB.", "The crystal and its order are cubic, so to second order in the coupling no direction is favoured. The fourth-order constant that is left isn't calculated. In a metal it is usually some hundredths of a MJ/m³, but can be much more where an atom has a large orbital moment."]}, "run_times": {"this_property": ["r²SCAN single point with force-theorem magnetic anisotropy (6 atoms, 8×8×8 k-mesh, spin-polarised): 99 s on 4 vCPUs (Intel Xeon)."]}}